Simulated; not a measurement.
{"formula": "Ti2CuZn3", "space_group": "Pmm2", "property": "electric field gradients and quadrupole couplings", "method": {"name": "r²SCAN", "program": "dft", "known_error": "In our tests on 74 crystals, none a known magnet or with a U, 83 quadrupole couplings lay typically 10% from the measured ones, but small ones can be far off, and in four salts with nearly degenerate d orbitals Fe's Mössbauer splittings were mostly 1.6 to 3 times too large."}, "notes": ["The gradients are for atoms at rest. Vzz is the tensor's principal value of largest size. A coupling is the size of eQVzz/h, for the isotope's tabulated quadrupole moment Q (Stone, IAEA, INDC(NDS)-0833, 2021). A site's number counts its element's sites in the structure's order.", "The remaining notes are on the crystal's structure and ground state.", "r²SCAN can give a metal moments that are too large, or that the real one lacks, and can choose the wrong order."], "caution": "Some of these results are doubtful; see the notes after them.", "values": {"sites": {"Ti1": {"Vzz_1e21_V_per_m2": -6.7, "asymmetry": 0.05, "isotope": "49Ti", "quadrupole_coupling_size_MHz": 40.0, "highest_NQR_line_MHz": 8.57}, "Ti2": {"Vzz_1e21_V_per_m2": -6.61, "asymmetry": 0.08, "isotope": "49Ti", "quadrupole_coupling_size_MHz": 39.5, "highest_NQR_line_MHz": 8.45}, "Cu": {"Vzz_1e21_V_per_m2": 4.09, "asymmetry": 0.07, "Vzz_axis": "along a", "isotope": "63Cu", "quadrupole_coupling_size_MHz": 21.7, "highest_NQR_line_MHz": 10.9}, "Zn1": {"Vzz_1e21_V_per_m2": 6.42, "asymmetry": 0.23, "isotope": "67Zn", "quadrupole_coupling_size_MHz": 18.9, "highest_NQR_line_MHz": 5.62}, "Zn2": {"Vzz_1e21_V_per_m2": 6.18, "asymmetry": 0.37, "isotope": "67Zn", "quadrupole_coupling_size_MHz": 18.2, "highest_NQR_line_MHz": 5.33}, "Zn3": {"Vzz_1e21_V_per_m2": 5.45, "asymmetry": 0.03, "isotope": "67Zn", "quadrupole_coupling_size_MHz": 16.1, "highest_NQR_line_MHz": 4.82}}}, "structure": {"cell": {"a": 2.842, "b": 4.209, "c": 7.296}, "sites": [["Ti", "1a", 0, 0, 0], ["Ti", "1b", 0, 0.5, 0.4811], ["Cu", "1c", 0.5, 0, 0.324], ["Zn", "1c", 0.5, 0, 0.6549], ["Zn", "1d", 0.5, 0.5, 0.158], ["Zn", "1d", 0.5, 0.5, 0.8226]], "relaxed_in": "r²SCAN", "starting_structure": "a calculated one from the Alexandria database"}, "ground_state": {"method": "r²SCAN", "program": "dft", "energy_above_hull_meV_per_atom": 55, "magnetic_order": "ferrimagnetic", "kind_of_order_is_decided_in_this_method": false}, "notes_on_the_results": {"notes": ["By Löwdin's projections, Cu's d orbitals hold 9.70 electrons, and dxy + dx²−y² − (dxz + dyz)/2 − dz² is −0.04, with z along the axis of Vzz. These counts move charge from anions to cations, so they compare only between sites with like neighbours, and to about 0.03 electron. A positive imbalance makes Vzz more positive, but uneven p orbitals, which aren't counted, often outweigh it.", "At Ti1, Ti2, Zn1, Zn2 and Zn3, a coarser mesh of k-points may change the gradient by up to a quarter, or by 0.04 × 10²¹ V/m² where it is small.", "The gradients are those of the magnetic state, whose order, uneven filling of the orbitals or slight distortion can give a site a gradient or an asymmetry that the structure's symmetry forbids. Where it makes a site's atoms differ, the largest is given. Vzz runs from +3.73 to +4.09 at Cu and from +6.12 to +6.42 at Zn1. An NQR line leaves out the hyperfine field of that order, which would split it.", "The remaining notes are on the crystal's structure and ground state.", "The magnetic order is undecided, since the lowest states are too close to rank with confidence."]}, "run_times": {"this_property": ["r²SCAN single point with electric field gradients, 2 runs (24 atoms, spin-polarised): 3.9 min (280 k-points) and 5.7 min (540 k-points) on 16 vCPUs (AMD EPYC).", "r²SCAN single point (24 atoms, 280 k-points, spin-polarised): 3.8 min on 16 vCPUs (AMD EPYC).", "Together these used 3.6 vCPU-hours."]}}